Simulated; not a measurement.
{"material": "SrCu5", "structure_type": "space group P6/mmm", "space_group": "P6/mmm (191)", "method": "Plane-wave PAW DFT, on a perfect, fully ordered crystal. r²SCAN, PBEsol and RPBE each relaxed it at 0 K within its space group, and searched its primitive cell for a lower electronic or magnetic state. Each keeps its own lattice. The main method is r²SCAN, whose lattice and moments any further method takes, with no such search. Spin–orbit coupling is left out unless it's named. Each film or square line is a flawless single crystal at 295 K, with the bulk's bands, and with walls that are assumed to scatter every electron diffusely. Grain boundaries, liners, surface states and confinement are left out, so the narrowest widths only show that model's limit. It's solved in the relaxation-time approximation, in which each state takes the transport time of the nearest patch of the Fermi surface in the bulk's full Boltzmann solution for scattering by phonons. A mean is over 192 evenly spread orientations, as for long grains in series.", "lab_check": "This model passed its lab check on elemental metals' films. With diffuse faces the main method differed from 16 measured rises in resistivity of thin single-crystal films, of 6 elemental metals and nearly all from one laboratory, by 39% on average (12 too low), where our limit for passing is 50%, and gave about half of the one magnet's. It differed from 12 less certain values by a factor of 1.5 on average. An earlier study of this model missed a stricter limit on more films. Lines are unchecked. No compound has a firm check.", "conventional_cell_by_method": {"r²SCAN": {"a_A": 5.2156, "c_A": 3.9839}, "PBEsol": {"a_A": 5.1629, "c_A": 3.9748}, "RPBE": {"a_A": 5.3555, "c_A": 4.0972}}, "primitive_cell_in_r²SCAN": {"vectors_A": [[5.2156, 0.0, 0.0], [-2.6078, 4.5169, 0.0], [0.0, 0.0, 3.9839]], "fractional_sites": [["Sr", 0.0, 0.0, 0.0], ["Cu", 0.3333, 0.6667, 0.0], ["Cu", 0.6667, 0.3333, 0.0], ["Cu", 0.5, 0.0, 0.5], ["Cu", 0.0, 0.5, 0.5], ["Cu", 0.5, 0.5, 0.5]]}, "largest_difference_from_a_fuller_solution_on_the_Cartesian_axes_at_5_to_20_nm_percent": {"r²SCAN": 2.0, "PBEsol": 1.7, "RPBE": 2.9, "r²SCAN with spin–orbit coupling": 2.0}, "widths_nm": [2, 3, 4, 5, 7, 10, 15, 20, 30, 50], "mean_resistivity_uohm_cm": {"r²SCAN": {"bulk": 11.3, "film": [39.6, 31.2, 26.7, 23.8, 20.4, 17.8, 15.6, 14.5, 13.3, 12.4], "line": [73.5, 53.3, 43.0, 36.8, 29.6, 24.1, 19.7, 17.5, 15.3, 13.6]}, "PBEsol": {"bulk": 11.2, "film": [37.4, 29.5, 25.3, 22.7, 19.6, 17.1, 15.1, 14.1, 13.0, 12.3], "line": [68.2, 49.6, 40.2, 34.5, 27.8, 22.8, 18.8, 16.8, 14.9, 13.3]}, "RPBE": {"bulk": 10.5, "film": [39.6, 31.0, 26.4, 23.5, 20.1, 17.3, 15.1, 13.9, 12.7, 11.8], "line": [75.9, 54.6, 43.9, 37.3, 29.7, 24.0, 19.4, 17.1, 14.8, 13.0]}, "r²SCAN with spin–orbit coupling": {"bulk": 11.4, "film": [39.8, 31.4, 26.8, 24.0, 20.6, 17.9, 15.7, 14.6, 13.4, 12.6], "line": [73.8, 53.5, 43.3, 37.0, 29.8, 24.2, 19.9, 17.7, 15.5, 13.7]}}, "least_and_most_of_the_orientations_tried_in_r²SCAN_uohm_cm": {"film": {"5 nm": [11.6, 31.7], "10 nm": [9.27, 22.7], "20 nm": [8.04, 17.9]}, "line": {"5 nm": [17.3, 45.3], "10 nm": [11.9, 29.1], "20 nm": [9.23, 21.0]}}, "by_top_face_in_r²SCAN_uohm_cm": {"(0001), with the current along [11-20]": {"film": {"5 nm": 23.4, "10 nm": 18.8, "20 nm": 16.1}, "line": {"5 nm": 35.8, "10 nm": 25.0, "20 nm": 19.3}}, "(0001), with the current at right angles to [11-20]": {"film": {"5 nm": 23.4, "10 nm": 18.8, "20 nm": 16.1}, "line": {"5 nm": 44.2, "10 nm": 28.9, "20 nm": 20.9}}, "(10-10), with the current along [0001]": {"film": {"5 nm": 11.6, "10 nm": 9.27, "20 nm": 8.04}, "line": {"5 nm": 17.3, "10 nm": 11.9, "20 nm": 9.23}}, "(10-10), with the current at right angles to [0001]": {"film": {"5 nm": 22.4, "10 nm": 18.6, "20 nm": 16.3}, "line": {"5 nm": 35.8, "10 nm": 25.0, "20 nm": 19.3}}, "(11-20), with the current along [0001]": {"film": {"5 nm": 12.2, "10 nm": 9.45, "20 nm": 8.1}, "line": {"5 nm": 17.3, "10 nm": 11.9, "20 nm": 9.23}}, "(11-20), with the current at right angles to [0001]": {"film": {"5 nm": 31.7, "10 nm": 22.7, "20 nm": 17.9}, "line": {"5 nm": 44.2, "10 nm": 28.9, "20 nm": 20.9}}, "(10-11), with the current along [-12-10]": {"film": {"5 nm": 26.8, "10 nm": 20.4, "20 nm": 16.9}, "line": {"5 nm": 36.4, "10 nm": 25.4, "20 nm": 19.6}}, "(10-11), with the current at right angles to [-12-10]": {"film": {"5 nm": 28.4, "10 nm": 19.5, "20 nm": 14.8}, "line": {"5 nm": 38.5, "10 nm": 24.4, "20 nm": 17.3}}}, "mean_resistivity_of_a_10_nm_line": {"range_across_methods_as_percent_of_their_mean": 6.0, "over_copper's_in_the_same_functional": {"r²SCAN": 2.96, "PBEsol": 2.84, "RPBE": 2.76, "r²SCAN with spin–orbit coupling": 2.98}}, "mean_resistivity_of_a_5_nm_line": {"range_across_methods_as_percent_of_their_mean": 7.8, "over_copper's_in_the_same_functional": {"r²SCAN": 2.54, "PBEsol": 2.4, "RPBE": 2.42, "r²SCAN with spin–orbit coupling": 2.55}}, "run_times": ["r²SCAN relaxation of the crystal, with a search for lower electronic states, in the DFT code (6 atoms): 101 s on 32 vCPUs (Intel Xeon).", "PBEsol relaxation of the crystal, with a search for lower electronic states, in the DFT code (6 atoms): 25 s on 32 vCPUs (AMD EPYC).", "RPBE relaxation of the crystal, with a search for lower electronic states, in the DFT code (6 atoms): 66 s on 32 vCPUs (AMD EPYC 9755).", "r²SCAN phonons and phonon-limited resistivity, in the DFT code (6 atoms): 143 s on one H100.", "PBEsol phonons and phonon-limited resistivity, in the DFT code (6 atoms): 131 s on one H100.", "RPBE phonons and phonon-limited resistivity, in the DFT code (6 atoms): 130 s on one H100.", "r²SCAN with spin–orbit coupling phonons and phonon-limited resistivity, in the DFT code (6 atoms): 414 s on one H100."]}